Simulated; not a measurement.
{"fragment": "SiHF3", "formula": "SiHF3", "face": "Ru(0001)", "about": "Part of a network of reactions for the thermal atomic layer deposition of Ru on itself. The slab was cut from the crystal at rev-vdW-DF2's lattice (a = 2.711, c = 4.276 Å), and is 6.4 Å thick, with its lowest 50% of atoms held. In rev-vdW-DF2's tests of this slab with Cl, CO and an adatom, a finer k-mesh than the energies' moved an energy of adsorption by up to 0.01 eV (0.5%), a wider cell (where the site was the same) by 0.01 eV (0.6%), and more held layers by 0.07 eV (3.3%), where the percentages are of those energies' mean size.", "method": "Plane-wave PAW DFT. rev-vdW-DF2 made the structures and vibrations, from starts that learned potentials proposed, and r²SCAN+rVV10, optB88-vdW and RPBE are single points on those structures. optB88-vdW is close kin to rev-vdW-DF2, so their agreement shows little, and RPBE has no dispersion, so it binds large fragments too weakly. A star marks what is adsorbed. Each fragment is alone in its cell on a clean face, where a film that grows is crowded and rough. Energies are electronic, with no zero-point energy unless they say so. The slab is Ru64, with its lowest 32 atoms held, in a cell of 1.02 nm² by 25 Å, with a dipole correction. Its k-mesh is 2×2 shifted for structures and 3×3 shifted for energies, which are extrapolated from a Gaussian smearing of 0.2 eV. Each energy had a search for lower electronic states. rev-vdW-DF2's also tested for a magnet, and the other methods have spin only where it found one. Free molecules and solids were relaxed in rev-vdW-DF2 too, in cells and meshes of their own, and each method has one cutoff for them and the slab. Atoms count as bonded within 1.22 times the sum of their covalent radii plus 0.1 Å, and hollows of different stacking aren't told apart. Wavenumbers are with the slab held still, so by the reduced mass the stretch of a bond to one of its atoms is too low, by up to about half where that atom is much the lighter.", "search": "The learned potential PET-MAD relaxed 112 starts, which were made by bringing the free molecule down onto the face, so a form that lies behind a barrier isn't among them. It then tried 64 changes to the lowest. Another learned potential relaxed 144 more starts. DFT relaxed 5 of the proposed structures.", "known_errors": ["Against 9 binding energies of H, O and small molecules on Ru, Rh and Ir, derived from measurements, the mean absolute error was 0.33 eV (29% of the mean size) in rev-vdW-DF2, 0.49 (43%) in r²SCAN+rVV10, 0.33 (29%) in optB88-vdW and 0.29 (25%) in RPBE. In rev-vdW-DF2, all of them were too strong. RPBE's error is mostly that of NH₃ and two alkanes, which it binds too weakly or not at all. In rev-vdW-DF2, 7 differences between them of over 0.2 eV (0.61 on average) were 25% off, and 100% had the right sign. So rev-vdW-DF2 missed our pass mark (0.2 eV and 25%, with differences under 50% off and 85% right in sign). Trends between faces are barely tested. No measured case had a halogen, a precursor or a large ligand, or was on Mo or a compound.", "A random 75 early fragments were searched again, about three times as hard and from another seed. In rev-vdW-DF2 that found a state over 0.1 eV lower (3% of a mean formation energy) in 6 of them, by at most 0.8 eV. The larger ones among them had had about 50 to 65 starts on PET-MAD, where later ones have 112."], "first_starts_that_became_something_else_on_PET-MAD": {"SiF3* + H*": 54}, "adsorption_energy_eV": {"reaction": "SiHF3(g) → SiHF3*", "rev-vdW-DF2": -0.21, "r²SCAN+rVV10": -0.33, "optB88-vdW": -0.29, "RPBE": 0.16, "range": "0.49 eV, 198% of their mean size (0.12 eV without RPBE)", "signs": "differ, but only by RPBE's"}, "formation_energy_eV": {"reaction": "3 HF(g) + SiH4(g) → SiHF3* + 3 H2(g)", "rev-vdW-DF2": -4.12, "r²SCAN+rVV10": -4.49, "optB88-vdW": -4.36, "RPBE": -3.36, "range": "1.13 eV, 28% of their mean size (0.37 eV without RPBE)", "signs": "agree"}, "desorption": {"about": "Whole, by detailed balance with an ideal gas, assuming that every collision sticks with no barrier, on 15 sites a nm². It may react sooner. The adsorbate's atoms vibrate harmonically on a rigid slab, with imaginary modes and those under 50 cm⁻¹ raised to that, which understates the entropy of what is loosely bound.", "°C": [200, 300, 400], "rev-vdW-DF2_zero_point_change_on_adsorbing_eV": 0.01, "free_energy_of_adsorption_at_10_Pa_eV": {"rev-vdW-DF2": [0.88, 1.09, 1.3], "r²SCAN+rVV10": [0.76, 0.97, 1.18], "optB88-vdW": [0.8, 1.02, 1.22]}, "log10_rate_constant_per_s": {"rev-vdW-DF2": [13.3, 13.5, 13.6], "r²SCAN+rVV10": [12.0, 12.4, 12.7], "optB88-vdW": [12.5, 12.8, 13.0], "range": [1.3, 1.1, 0.9]}, "unbound_at_this_structure_or_too_weakly_bound_for_a_rate_in": ["RPBE"]}, "in_rev-vdW-DF2": {"bonded": "no bond to the slab", "bonds_to_the_slab_Å": "none, and the nearest contact is 3.16 Å", "own_bonds_Å": {"F1–Si2": 1.59, "Si2–H3": 1.47, "Si2–F4": 1.58, "Si2–F5": 1.59}, "bader_charge_e": -0.07, "bader_charges_e": {"F1": -0.86, "Si2": 3.15, "H3": -0.65, "F4": -0.84, "F5": -0.86}, "work_function_eV": {"clean": 5.3, "with_it": 5.32}, "largest_move_of_a_slab_atom_Å": 0.01, "wavenumbers_cm-1": "19 21 32 33 47 50 282 291 392 780 790 802 924 945 2272", "structure_Å": "F1 0.00 0.00 3.18; Si2 1.29 0.80 3.67; H3 1.29 2.17 3.16; F4 1.29 0.78 5.25; F5 2.57 0.00 3.18"}, "run_times": ["a search for a fragment's poses with the learned potential PET-MAD (69 atoms): 617 s on 16 vCPUs (Intel Xeon).", "relaxations with a learned potential, and not DFT (69 atoms): 16 s on one shared H100.", "rev-vdW-DF2 relaxation of a slab, 6 runs (64 to 69 atoms): 29 to 665 s each on 16 vCPUs (AMD EPYC, Intel Xeon).", "rev-vdW-DF2 single point on a slab, with a search for lower electronic states, 3 runs (64 to 69 atoms): 18 to 618 s each on 16 vCPUs (AMD EPYC, Intel Xeon).", "r²SCAN+rVV10 single point on a slab, with a search for lower electronic states, 2 runs (64 to 69 atoms): 115 to 214 s each on 16 vCPUs (AMD EPYC, Intel Xeon).", "optB88-vdW single point on a slab, with a search for lower electronic states, 2 runs (64 to 69 atoms): 35 to 128 s each on 16 vCPUs (AMD EPYC, Intel Xeon).", "RPBE single point on a slab, with a search for lower electronic states, 2 runs (64 to 69 atoms): 31 to 42 s each on 16 vCPUs (AMD EPYC).", "rev-vdW-DF2 force constants of an adsorbate by finite differences in the DFT code (69 atoms): 424 s on 16 vCPUs (AMD EPYC)."]}